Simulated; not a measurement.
{"formula": "CrPd5Sb", "space_group": "P4/mmm", "property": "magnetocrystalline anisotropy and orbital moments", "method": {"name": "r²SCAN with spin–orbit coupling, in the projected form, by second variation, summed by tetrahedra", "program": "dft", "known_error": "On 20 ferromagnetic metals in our tests, given their measured structures and orders, it had the measured easy direction for 16 and the anisotropy constant within a factor of two for 10, but another order can reverse its sign. r²SCAN has no unique form for spins that can tilt. On 60 random magnets with small cells, in the DFT code but with smearing, older PAW data and coarser k-meshes, the spin–orbit part in its multicollinear form, which we trust less, differed from the projected form's by a median of 21%, and had the other sign for 6. In the projected form, second variation came within 10% of self-consistent runs for 56 of the 58 of those that had both."}, "notes": ["In the calculated order, spins are opposed in all of the Cr–Cr pairs at 3.97 Å and in none at 5.62 Å. The real crystal's pattern can be another.", "The anisotropy is for 0 K, and includes the dipolar energy. We haven't tested the orbital moments against measurements.", "The remaining notes are on the crystal's structure and ground state.", "r²SCAN puts the magnetic metals Cr, Fe and Co too low in energy beside many of their compounds, so one that has been made can seem unstable, most of all where that element is among its competing phases.", "r²SCAN can give a metal moments that are too large, or that the real one lacks, and can choose the wrong order."], "structure": {"cell": {"a": 3.974, "c": 7.371}, "sites": [["Cr", "1a", 0, 0, 0], ["Pd", "1c", 0.5, 0.5, 0], ["Pd", "4i", 0, 0.5, 0.2632], ["Sb", "1d", 0.5, 0.5, 0.5]], "relaxed_in": "r²SCAN", "starting_structure": "a calculated one from the Alexandria database"}, "values": {"anisotropy_constant_MJ_per_m3": -0.16, "anisotropy_energy_meV_per_magnetic_atom": -0.11, "easy_plane_at_right_angles_to": "c", "direction_is_clear_of_the_k_point_error": true, "orbital_moments_μB": {"spins along c": {"Cr": 0.024}, "spins along a": {"Cr": 0.024}}}, "ground_state": {"method": "r²SCAN", "program": "dft", "energy_above_hull_meV_per_atom": 25, "magnetic_order": "antiferromagnetic"}, "notes_on_the_results": {"notes": ["Spin–orbit coupling is added to the collinear state by second variation. In r²SCAN the spin moments within atomic spheres are Cr ±3.53 μB.", "The spins lie in the plane at right angles to c. Along c they cost 0.114 meV per magnetic atom more, so K = −0.157 MJ/m³, to within about 0.019 from the k-points and how they are summed.", "In meV per magnetic atom, the energy along a less that along c is made of −0.142 from spin–orbit coupling in second variation with smearing, +0.006 from removing the smearing and +0.022 from the dipolar fields between the atoms (without a sample's shape). Half the change in each element's spin–orbit energy is Cr +0.021, Pd −0.060, Sb −0.108. That splits what two elements cause together equally between them, and would add up to the first part if second order were exact.", "Orbital moments are means over a site's atoms, projected on orthogonalised (Löwdin) atomic orbitals, in second variation, and positive where parallel to the atom's spin.", "The dipolar part is summed over the spin density of the run without spin–orbit coupling. It leaves out each atom's field on itself, taking an atom to be all the points that lie nearest to it. With touching spheres as the atoms, it would be +0.021 meV per magnetic atom, in place of +0.022.", "In its projected form, r²SCAN sees the spin density only along the direction that is being tested, so a tilt of the spins away from that direction has no exchange field.", "The finest k-mesh has 1,944 points. The directions' energies are summed on it by tetrahedra, which have no smearing but converge more slowly with the k-mesh. The density, the spin and orbital moments and the elements' shares have a Gaussian smearing of 0.1 eV. The PAW data and the cutoff, of 528 eV, are the defaults of the DFT code."]}, "run_times": {"this_property": ["r²SCAN single point (14 atoms, 243 k-points, spin-polarised): 19 s on 8 vCPUs (Intel Xeon).", "NumPy and SciPy, dipolar sum over the spin density: 5 s on 8 vCPUs (Intel Xeon).", "r²SCAN single point with force-theorem magnetic anisotropy, continued from the converged state (14 atoms, 243 k-points, 1,944-point k-mesh for the non-self-consistent bands, spin-polarised): 3.7 min on 8 vCPUs (Intel Xeon).", "Together these used 33 vCPU-minutes."]}}